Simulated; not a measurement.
{"formula": "RbKCo2Br8", "space_group": "P1", "property": "effective masses", "method": {"name": "r²SCAN+U+rVV10 without spin–orbit coupling or phonons, as the bare bands' conductivity masses, averaged over each edge's carriers at 300 K", "program": "The DFT code and BoltzTraP2 26.3.1"}, "notes": ["A carrier's mass is the harmonic mean over directions.", "The distance to the next band is the least at one k-point, among the states within 0.1 eV of the edge.", "The moments are held in their order, which a real crystal may have lost at 300 K. Another order, even of nearly the same energy, can halve or double a heavy mass.", "Values are capped at 50 mₑ. A heavier mass is only rough, and the interpolation's noise can make it far too light.", "These masses can depend strongly on the U, and with the same U two codes differed by a quarter in one of our tests. Real carriers in such a crystal may hop as small polarons, which are left out.", "The remaining notes are on the crystal's structure and ground state.", "In our tests on five chlorides and bromides, the gap in r²SCAN with a U was up to 1.5 eV too narrow.", "r²SCAN+U+rVV10 can choose the wrong magnetic order, or give one to a crystal that really has none.", "With a U, an order of the d orbitals can distort a crystal far more than it really does."], "caution": "Some of these results are doubtful; see the notes after them.", "values": {"electron_mass_mₑ": 28, "electron_masses_by_direction_mₑ": {"at 8° from b": 12, "at 12° from c": 45, "normal to the bc plane": "over 50"}, "electron_density_of_states_mass_mₑ": 11, "effective_density_of_conduction_states_at_300_K_per_cm3": 8.6e+20, "distance_to_the_next_conduction_band_of_its_spin_eV": 0.06, "hole_mass_mₑ": 11, "hole_masses_by_direction_mₑ": {"at 12° from c": 5.9, "at 11° from a": 13, "at 5° from the normal to the ac plane": 27}, "hole_density_of_states_mass_mₑ": 8.7, "effective_density_of_valence_states_at_300_K_per_cm3": 6.5e+20, "distance_to_the_next_valence_band_of_its_spin_eV": 0.01}, "structure": {"cell": {"a": 6.941, "b": 6.968, "c": 10.312, "alpha": 109.53, "beta": 90.17, "gamma": 119.49}, "sites": [["Rb", "1a", 0, 0, 0], ["K", "1a", 0.5128, 0.9799, 0.5005], ["Co", "1a", 0.2407, 0.477, 0.7753], ["Co", "1a", 0.7268, 0.4448, 0.2252], ["Br", "1a", 0.0376, 0.4638, 0.328], ["Br", "1a", 0.1511, 0.0826, 0.6735], ["Br", "1a", 0.3047, 0.6151, 0.0175], ["Br", "1a", 0.4124, 0.2238, 0.3083], ["Br", "1a", 0.5487, 0.6993, 0.6902], ["Br", "1a", 0.6246, 0.2473, 0.9837], ["Br", "1a", 0.8115, 0.8356, 0.2886], ["Br", "1a", 0.9319, 0.5006, 0.713]], "relaxed_in": "r²SCAN+U+rVV10 (U = 2.3 eV on Co)", "starting_structure": "a calculated one from the Alexandria database"}, "ground_state": {"method": "r²SCAN+U+rVV10", "program": "dft", "energy_above_hull_meV_per_atom": 131, "magnetic_order": "antiferromagnetic"}, "notes_on_the_results": {"notes": ["Electrons: 12.3 mₑ at 8° from b, 45.4 at 12° from c and 180 normal to the bc plane, with a harmonic mean of 27.6. Their density-of-states mass, with all bands and valleys, is 10.6 mₑ. At the edge's own wavevector, the next band of its spin lies 0.13 eV higher. Among the states within 0.1 eV of the edge, that vertical distance falls to about 0.06 eV.", "The gap of these bands, 1.19 eV, is well under HSE06's, 2.13, but HSE06 can overstate the gaps of such compounds, so either may be the nearer.", "The magnetic cell is twice as large as the crystal's primitive cell. That folds the bands, so the next band can be the same one, brought from another wavevector.", "The remaining notes are on the crystal's structure and ground state.", "The crystal's relaxation began in space group R-3 with 12 atoms in the primitive cell, and didn't keep that symmetry."], "on_the_method": {"known_error": "We have no test on magnets or on bands as narrow as its electrons' and holes', whose masses depend strongly on the functional and the U, and whose real carriers often hop as small polarons."}}, "run_times": {"this_property": ["r²SCAN+U+rVV10 single point with band energies, 6 runs (24 atoms, 60 k-points, spin-polarised): from 2.4 min (bands at 1 k-point) to 22 min (bands at 320 k-points) on 16 vCPUs (Intel Xeon), summing to 52 min.", "BoltzTraP2, band interpolation and Boltzmann transport (24 atoms, 30 bands, 276 irreducible k-points): 8 s on 4 vCPUs (AMD EPYC).", "Together these used 14 vCPU-hours."]}}